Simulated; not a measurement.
{"formula": "CaZrAs", "space_group": "P4/nmm", "property": "orbital make-up of the electronic states", "method": {"name": "r²SCAN, with Löwdin's projections of the states", "program": "our DFT code", "known_error": "In our tests on 61 crystals, our DFT code and VASP agreed within 0.05 eV on a centre and 1 point on a share nine times in ten, but another choice of orbitals often changes a share by 10 to 60% of itself, and typically moves a centre by 0.1 eV, or by 0.3 for an early metal's d and 0.7 for a metal's p."}, "notes": ["Our DFT code projects the states on free atoms' orbitals, made orthogonal by Löwdin's method, and our own script averages over energy, so counts and shares are approximate.", "A shell's centre is the mean energy of the middle 80% of its filled states, over all its element's atoms, and its marks are the means around their 10% and 90% points. Its count includes its share of the bonds, so a formally empty shell has one too.", "Energies are from the Fermi level, and states are counted down to −17 eV. A shell may have gaps between its marks, so its centre is a mean and needn't be a level. Weight in a distant band can pull a mark far out, and the centre too.", "Densities of states are of both spins, and are converged to about 5%, except beside narrow peaks and in dips. Those at the Fermi level are averaged over about 0.1 eV, so beside a steep edge they take in its tail.", "The rest of the states lies in shells that aren't named, such as most elements' outer s, or in no orbital, as between the atoms. Most metals' empty p shells aren't projected on, so their neighbours' counts and shares take in part of that weight.", "The empty d shell of Ca is projected on for the shares, and not for the counts.", "The d shell of Ca is wide enough to take in part of the neighbours' states, so its weight at the Fermi level can be too high."], "values": {"filled_shells": {"Zr 4d": {"electrons_per_atom": 3.3, "centre_eV": -1.51, "lower_mark_eV": -4.7, "upper_mark_eV": -0.4}, "As 4s": {"electrons_per_atom": 1.7, "centre_eV": -11.24, "lower_mark_eV": -11.5, "upper_mark_eV": -10.2}, "As 4p": {"electrons_per_atom": 4.4, "centre_eV": -3.29, "lower_mark_eV": -4.4, "upper_mark_eV": -1.9}}, "states_at_the_fermi_level_per_eV_per_atom": 0.24, "mean_states_per_eV_per_atom_in_ranges_from_the_fermi_level": {"−1.5 to 0 eV": 0.67, "−0.3 to 0 eV": 0.32, "0 to 0.3 eV": 0.22, "0 to 1.5 eV": 0.59}, "shares_at_the_fermi_level_percent": {"Zr 4d": 78, "Ca 3d": 12, "As 4p": 3, "the rest": 7}, "states_at_the_fermi_level_per_eV_per_atom_of_its_element": {"Ca 3d": 0.083, "Zr 4d": 0.55, "As 4s": 0.002, "As 4p": 0.022}}, "structure": {"origin_choice": 2, "cell": {"a": 4.2, "c": 7.944}, "sites": [["Ca", "2c", 0.25, 0.25, 0.3492], ["Zr", "2a", 0.75, 0.25, 0], ["As", "2c", 0.25, 0.25, 0.7442]], "relaxed_in": "r²SCAN", "starting_structure": "a calculated one from the Alexandria database"}, "ground_state": {"method": "r²SCAN", "program": "our DFT code", "energy_above_hull_meV_per_atom": 67, "magnetic_order": "none"}, "notes_on_the_results": {"notes": ["Within 1.5 eV of the Fermi level the density of states, per eV and atom and averaged over about 0.1 eV, is highest (1.60) at −0.80 eV. It stays above half of that from −0.97 to −0.53 eV. Unaveraged, it is under 0.002, as in a gap or a very light band, from about −1.74 to −1.44 eV."]}, "run_times": {"this_property": ["Our DFT code, r²SCAN single point with density of states, 2 runs (6 atoms, 405 k-points, 2,304-point k-mesh for the density of states): 26 to 32 s each on 4 vCPUs (AMD EPYC).", "Of these, the runs added for the analysis of the shells (methods run: r²SCAN) used 2.1 vCPU-minutes.", "Of these, the runs added for the analysis of the Fermi level (methods run: r²SCAN) used 1.7 vCPU-minutes.", "A calculation may also rest on runs that weren't added for it."]}}